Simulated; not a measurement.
{"material": "amorphous Al₀.₉Tm₀.₁O₁.₅ on GaN", "family": "amorphous insulators on GaN and silicon carbide", "design": {"channel": "GaN", "host": "Al", "guest": "Tm", "share": 0.1, "nitrogen": 0}, "what": "one periodic stack of amorphous Al₀.₉Tm₀.₁O₁.₅ and GaN(0001), with two interfaces", "formula": "Al45Ga120Tm5H18N120O84", "method": "Quenched from the melt with the learned potential PET-MAD, and partly relaxed in r²SCAN (our DFT code) with the channel's inner planes held. The barriers use this stack's line-up, HSE06 edges for the channel, and dielectric-dependent PBE0 edges for the vibrating glass. The channel is two mirrored halves, whose backs are capped with hydrogen and face each other across a gap.", "check_against_measurements": {"summary": "Barriers for holes were compared with 18 photoemission values from three groups, mostly of simple oxides on GaN. A change of insulator within one group's values was 0.63 eV off, against 1.03 eV for predicting no change, but among the metal oxides alone it was hardly better than predicting no change. Barriers for electrons failed the same check (1.6 eV off, no better than no change), and oxynitrides, the interface's own dipole and the other properties are unchecked.", "properties": {"barrier for holes": {"bar": "missed, with an error in a change of 0.63 eV, where 0.5 was allowed and predicting no change gives 1.03", "least_change_taken_as_resolved": "0.65 eV"}}, "failed": {"barrier for electrons": "an error in a change of 1.63 eV, against a bar of 0.50 and 1.60 for predicting no change"}}, "known_limit": "Against 12 measured cases on GaN and SiC, ten of this method's conduction edges were within about 0.8 eV, as often high as low. MgO's was about 3 eV too low, and that of an oxide of Al and Ti 1.5 eV too high. So a change in the barrier for electrons between insulators was no better than predicting none. Where our DFT code holds a lanthanide's 4f shell in the core, it uses pslibrary's PAW files with an added f projector. That projector was set by agreement with VASP, so a repeat in VASP isn't wholly independent.", "caveats": ["The learned potential treated Tm as Lu. DFT has Tm with its 4f shell in the core, so the edges leave out any 4f levels.", "By our own rule, a cell is partly crystallised if its cations' strongest Bragg peak is over half a perfect crystal's. Glassy ones have 0.15 to 0.4 of it, and some lie between.", "The hybrid's gaps of these glasses can miss those of real films by about 2 eV either way. Silica's is 9.9 eV against a measured 8.9 (Afanas'ev and Stesmans, 2000), and MgO's barriers on GaN are 2.3 eV for holes and 0.1 for electrons, against a measured 1.2 and 2.8 (Supardan and colleagues, 2019)."], "against_photoemission": "This very pair wasn't compared. In the check's Al₂O₃ on GaN, the insulator's conduction edge over the channel's valence edge is 0.13 eV above the median of 3 series of measurements (whose values span 0.8 eV), and the barrier for holes is within 0.1 eV of the median of 2 series of measurements (whose values span 0.8 eV). This design may miss by another amount.", "quench_ps": 13.8, "partly_crystallised": false, "strongest_bragg_peak_of_the_cations": 0.183, "barriers_ev": {"electrons": 2.161, "holes": 1.659}, "r2scan_gap_at_one_k_point_ev": 2.045, "largest_force_left_ev_angstrom": 0.047, "structure_from_learned_potential": {"lattice_angstrom": [[9.567, 5.524, 0.0], [-9.567, 5.524, 0.0], [0.0, 0.0, 45.434]], "sites_fractional": [["Ga", 0.0071, 0.5043, 0.6168], ["Ga", 0.1743, 0.8357, 0.6143], ["Ga", 1.0, 0.9973, 0.6167], ["Ga", 0.1696, 0.3278, 0.618], ["Ga", 0.3393, 0.6672, 0.6149], ["Ga", 0.334, 0.1655, 0.6164], ["Ga", 0.507, 0.5032, 0.6167], ["Ga", 0.6677, 0.8354, 0.6191], ["Ga", 0.504, 0.0043, 0.6155], ["Ga", 0.6666, 0.3343, 0.6179], ["Ga", 0.8369, 0.6689, 0.6175], ["Ga", 0.8389, 0.1767, 0.6194], ["N", 0.1718, 0.6669, 0.602], ["N", 0.3371, 0.003, 0.6014], ["N", 0.1664, 0.1629, 0.6026], ["N", 0.336, 0.4968, 0.6038], ["N", 0.5038, 0.8361, 0.6029], ["N", 0.4999, 0.3338, 0.6033], ["N", 0.6722, 0.6722, 0.603], ["N", 0.8339, 0.0045, 0.6055], ["N", 0.6728, 0.172, 0.6031], ["N", 0.8372, 0.5011, 0.6042], ["N", 0.0035, 0.8318, 0.6031], ["N", 0.0075, 0.337, 0.604], ["Ga", 0.167, 0.6662, 0.5595], ["Ga", 0.334, 0.0009, 0.5593], ["Ga", 0.1667, 0.1662, 0.5601], ["Ga", 0.3333, 0.4986, 0.5604], ["Ga", 0.5011, 0.8341, 0.5601], ["Ga", 0.5, 0.3332, 0.5603], ["Ga", 0.6676, 0.6679, 0.5604], ["Ga", 0.8328, 0.0008, 0.5613], ["Ga", 0.6681, 0.168, 0.5604], ["Ga", 0.8337, 0.5, 0.5607], ["Ga", 1.0, 0.8329, 0.5601], ["Ga", 0.0008, 0.3333, 0.5607], ["N", 0.0, 0.5, 0.5463], ["N", 0.1667, 0.8333, 0.5463], ["N", 0.0, 0.0, 0.5463], ["N", 0.1667, 0.3333, 0.5463], ["N", 0.3333, 0.6667, 0.5463], ["N", 0.3333, 0.1667, 0.5463], ["N", 0.5, 0.5, 0.5463], ["N", 0.6667, 0.8333, 0.5463], ["N", 0.5, 0.0, 0.5463], ["N", 0.6667, 0.3333, 0.5463], ["N", 0.8333, 0.6667, 0.5463], ["N", 0.8333, 0.1667, 0.5463], ["Ga", 0.0, 0.5, 0.5032], ["Ga", 0.1667, 0.8333, 0.5032], ["Ga", 0.0, 0.0, 0.5032], ["Ga", 0.1667, 0.3333, 0.5032], ["Ga", 0.3333, 0.6667, 0.5032], ["Ga", 0.3333, 0.1667, 0.5032], ["Ga", 0.5, 0.5, 0.5032], ["Ga", 0.6667, 0.8333, 0.5032], ["Ga", 0.5, 0.0, 0.5032], ["Ga", 0.6667, 0.3333, 0.5032], ["Ga", 0.8333, 0.6667, 0.5032], ["Ga", 0.8333, 0.1667, 0.5032], ["N", 0.1667, 0.6667, 0.4891], ["N", 0.3333, 1.0, 0.4891], ["N", 0.1667, 0.1667, 0.4891], ["N", 0.3333, 0.5, 0.4891], ["N", 0.5, 0.8333, 0.4891], ["N", 0.5, 0.3333, 0.4891], ["N", 0.6667, 0.6667, 0.4891], ["N", 0.8333, 1.0, 0.4891], ["N", 0.6667, 0.1667, 0.4891], ["N", 0.8333, 0.5, 0.4891], ["N", 0.0, 0.8333, 0.4891], ["N", 1.0, 0.3333, 0.4891], ["Ga", 0.1667, 0.6667, 0.4461], ["Ga", 0.3333, 1.0, 0.4461], ["Ga", 0.1667, 0.1667, 0.4461], ["Ga", 0.3333, 0.5, 0.4461], ["Ga", 0.5, 0.8333, 0.4461], ["Ga", 0.5, 0.3333, 0.4461], ["Ga", 0.6667, 0.6667, 0.4461], ["Ga", 0.8333, 1.0, 0.4461], ["Ga", 0.6667, 0.1667, 0.4461], ["Ga", 0.8333, 0.5, 0.4461], ["Ga", 0.0, 0.8333, 0.4461], ["Ga", 1.0, 0.3333, 0.4461], ["N", 0.0, 0.5, 0.432], ["N", 0.1667, 0.8333, 0.432], ["N", 0.0, 0.0, 0.432], ["N", 0.1667, 0.3333, 0.432], ["N", 0.3333, 0.6667, 0.432], ["N", 0.3333, 0.1667, 0.432], ["N", 0.5, 0.5, 0.432], ["N", 0.6667, 0.8333, 0.432], ["N", 0.5, 0.0, 0.432], ["N", 0.6667, 0.3333, 0.432], ["N", 0.8333, 0.6667, 0.432], ["N", 0.8333, 0.1667, 0.432], ["Ga", 0.0, 0.5, 0.3889], ["Ga", 0.1667, 0.8333, 0.3889], ["Ga", 0.0, 0.0, 0.3889], ["Ga", 0.1667, 0.3333, 0.3889], ["Ga", 0.3333, 0.6667, 0.3889], ["Ga", 0.3333, 0.1667, 0.3889], ["Ga", 0.5, 0.5, 0.3889], ["Ga", 0.6667, 0.8333, 0.3889], ["Ga", 0.5, 0.0, 0.3889], ["Ga", 0.6667, 0.3333, 0.3889], ["Ga", 0.8333, 0.6667, 0.3889], ["Ga", 0.8333, 0.1667, 0.3889], ["N", 0.1667, 0.6667, 0.3748], ["N", 0.3333, 1.0, 0.3748], ["N", 0.1667, 0.1667, 0.3748], ["N", 0.3333, 0.5, 0.3748], ["N", 0.5, 0.8333, 0.3748], ["N", 0.5, 0.3333, 0.3748], ["N", 0.6667, 0.6667, 0.3748], ["N", 0.8333, 1.0, 0.3748], ["N", 0.6667, 0.1667, 0.3748], ["N", 0.8333, 0.5, 0.3748], ["N", 0.0, 0.8333, 0.3748], ["N", 1.0, 0.3333, 0.3748], ["H", 0.3333, 1.0, 0.3523], ["H", 0.1667, 0.1667, 0.3523], ["H", 0.3333, 0.5, 0.3523], ["H", 0.5, 0.8333, 0.3523], ["H", 0.6667, 0.6667, 0.3523], ["H", 0.6667, 0.1667, 0.3523], ["H", 0.8333, 0.5, 0.3523], ["H", 0.0, 0.8333, 0.3523], ["H", 1.0, 0.3333, 0.3523], ["Ga", 0.0084, 0.5039, 0.9975], ["Ga", 0.1714, 0.8329, 0.0007], ["Ga", 0.9989, 0.0006, 0.0012], ["Ga", 0.1639, 0.329, 0.0002], ["Ga", 0.3345, 0.6679, 0.001], ["Ga", 0.3305, 0.1607, 0.9989], ["Ga", 0.5025, 0.5045, 0.9985], ["Ga", 0.668, 0.8347, 0.0024], ["Ga", 0.5055, 0.0066, 0.9991], ["Ga", 0.6719, 0.3396, 0.0008], ["Ga", 0.833, 0.6618, 0.0025], ["Ga", 0.8332, 0.1707, 0.001], ["N", 0.1704, 0.6688, 0.0152], ["N", 0.3373, 0.0001, 0.0142], ["N", 0.1673, 0.1641, 0.0146], ["N", 0.3332, 0.4977, 0.0132], ["N", 0.5025, 0.8386, 0.0142], ["N", 0.4976, 0.3339, 0.012], ["N", 0.6672, 0.6673, 0.0151], ["N", 0.8342, 0.003, 0.0146], ["N", 0.6677, 0.1698, 0.0147], ["N", 0.8413, 0.5001, 0.0152], ["N", 0.0024, 0.8343, 0.0133], ["N", 0.0003, 0.334, 0.0139], ["Ga", 0.1665, 0.6663, 0.0573], ["Ga", 0.3342, 0.0001, 0.057], ["Ga", 0.1673, 0.1666, 0.0572], ["Ga", 0.3335, 0.4995, 0.0567], ["Ga", 0.4998, 0.8346, 0.0572], ["Ga", 0.4993, 0.3334, 0.0562], ["Ga", 0.6663, 0.6662, 0.0577], ["Ga", 0.8337, 0.0008, 0.0576], ["Ga", 0.6664, 0.1667, 0.0573], ["Ga", 0.8352, 0.4995, 0.0574], ["Ga", 0.0008, 0.8336, 0.057], ["Ga", 0.0002, 0.3342, 0.0568], ["N", 0.0, 0.5, 0.0712], ["N", 0.1667, 0.8333, 0.0712], ["N", 0.0, 0.0, 0.0712], ["N", 0.1667, 0.3333, 0.0712], ["N", 0.3333, 0.6667, 0.0712], ["N", 0.3333, 0.1667, 0.0712], ["N", 0.5, 0.5, 0.0712], ["N", 0.6667, 0.8333, 0.0712], ["N", 0.5, 0.0, 0.0712], ["N", 0.6667, 0.3333, 0.0712], ["N", 0.8333, 0.6667, 0.0712], ["N", 0.8333, 0.1667, 0.0712], ["Ga", 0.0, 0.5, 0.1143], ["Ga", 0.1667, 0.8333, 0.1143], ["Ga", 0.0, 0.0, 0.1143], ["Ga", 0.1667, 0.3333, 0.1143], ["Ga", 0.3333, 0.6667, 0.1143], ["Ga", 0.3333, 0.1667, 0.1143], ["Ga", 0.5, 0.5, 0.1143], ["Ga", 0.6667, 0.8333, 0.1143], ["Ga", 0.5, 0.0, 0.1143], ["Ga", 0.6667, 0.3333, 0.1143], ["Ga", 0.8333, 0.6667, 0.1143], ["Ga", 0.8333, 0.1667, 0.1143], ["N", 0.1667, 0.6667, 0.1284], ["N", 0.3333, 1.0, 0.1284], ["N", 0.1667, 0.1667, 0.1284], ["N", 0.3333, 0.5, 0.1284], ["N", 0.5, 0.8333, 0.1284], ["N", 0.5, 0.3333, 0.1284], ["N", 0.6667, 0.6667, 0.1284], ["N", 0.8333, 1.0, 0.1284], ["N", 0.6667, 0.1667, 0.1284], ["N", 0.8333, 0.5, 0.1284], ["N", 0.0, 0.8333, 0.1284], ["N", 1.0, 0.3333, 0.1284], ["Ga", 0.1667, 0.6667, 0.1715], ["Ga", 0.3333, 1.0, 0.1715], ["Ga", 0.1667, 0.1667, 0.1715], ["Ga", 0.3333, 0.5, 0.1715], ["Ga", 0.5, 0.8333, 0.1715], ["Ga", 0.5, 0.3333, 0.1715], ["Ga", 0.6667, 0.6667, 0.1715], ["Ga", 0.8333, 1.0, 0.1715], ["Ga", 0.6667, 0.1667, 0.1715], ["Ga", 0.8333, 0.5, 0.1715], ["Ga", 0.0, 0.8333, 0.1715], ["Ga", 1.0, 0.3333, 0.1715], ["N", 0.0, 0.5, 0.1856], ["N", 0.1667, 0.8333, 0.1856], ["N", 0.0, 0.0, 0.1856], ["N", 0.1667, 0.3333, 0.1856], ["N", 0.3333, 0.6667, 0.1856], ["N", 0.3333, 0.1667, 0.1856], ["N", 0.5, 0.5, 0.1856], ["N", 0.6667, 0.8333, 0.1856], ["N", 0.5, 0.0, 0.1856], ["N", 0.6667, 0.3333, 0.1856], ["N", 0.8333, 0.6667, 0.1856], ["N", 0.8333, 0.1667, 0.1856], ["Ga", 0.0, 0.5, 0.2287], ["Ga", 0.1667, 0.8333, 0.2287], ["Ga", 0.0, 0.0, 0.2287], ["Ga", 0.1667, 0.3333, 0.2287], ["Ga", 0.3333, 0.6667, 0.2287], ["Ga", 0.3333, 0.1667, 0.2287], ["Ga", 0.5, 0.5, 0.2287], ["Ga", 0.6667, 0.8333, 0.2287], ["Ga", 0.5, 0.0, 0.2287], ["Ga", 0.6667, 0.3333, 0.2287], ["Ga", 0.8333, 0.6667, 0.2287], ["Ga", 0.8333, 0.1667, 0.2287], ["N", 0.1667, 0.6667, 0.2427], ["N", 0.3333, 1.0, 0.2427], ["N", 0.1667, 0.1667, 0.2427], ["N", 0.3333, 0.5, 0.2427], ["N", 0.5, 0.8333, 0.2427], ["N", 0.5, 0.3333, 0.2427], ["N", 0.6667, 0.6667, 0.2427], ["N", 0.8333, 1.0, 0.2427], ["N", 0.6667, 0.1667, 0.2427], ["N", 0.8333, 0.5, 0.2427], ["N", 0.0, 0.8333, 0.2427], ["N", 1.0, 0.3333, 0.2427], ["H", 0.3333, 1.0, 0.2652], ["H", 0.1667, 0.1667, 0.2652], ["H", 0.3333, 0.5, 0.2652], ["H", 0.5, 0.8333, 0.2652], ["H", 0.6667, 0.6667, 0.2652], ["H", 0.6667, 0.1667, 0.2652], ["H", 0.8333, 0.5, 0.2652], ["H", 0.0, 0.8333, 0.2652], ["H", 1.0, 0.3333, 0.2652], ["Al", 0.697, 0.7996, 0.7746], ["Al", 0.9873, 0.0835, 0.7785], ["Al", 0.2051, 0.01, 0.8832], ["O", 0.1587, 0.506, 0.8096], ["O", 0.814, 0.9756, 0.7612], ["O", 0.2547, 0.7617, 0.7062], ["O", 0.9189, 0.5059, 0.7559], ["O", 0.6441, 0.6113, 0.8507], ["O", 0.6031, 0.8463, 0.7999], ["O", 0.2787, 0.0974, 0.9599], ["O", 0.7963, 0.1439, 0.9597], ["O", 0.5386, 0.5355, 0.6571], ["O", 0.783, 0.2218, 0.7552], ["Al", 0.1344, 0.818, 0.7187], ["Al", 0.9433, 0.8599, 0.8205], ["Al", 0.2111, 0.9743, 0.7791], ["Al", 0.7834, 0.676, 0.8749], ["O", 0.8663, 0.3481, 0.81], ["O", 0.8297, 0.3835, 0.7016], ["O", 0.8406, 0.8631, 0.7048], ["Al", 0.187, 0.8077, 0.8276], ["O", 0.5252, 0.9447, 0.756], ["Al", 0.2172, 0.2362, 0.7469], ["Tm", 0.9791, 0.7847, 0.9346], ["Al", 0.3693, 0.8901, 0.8837], ["O", 0.5381, 0.5551, 0.9576], ["O", 0.4767, 0.3241, 0.8613], ["O", 0.5424, 0.7398, 0.7109], ["Al", 0.6342, 0.8859, 0.8877], ["O", 0.0516, 0.6427, 0.8401], ["O", 0.0854, 0.8516, 0.8041], ["O", 0.1383, 0.2755, 0.9613], ["O", 0.003, 0.2378, 0.9071], ["O", 0.6502, 0.3533, 0.6577], ["Al", 0.6802, 0.205, 0.9441], ["Al", 0.6728, 0.5104, 0.6738], ["Al", 0.7007, 0.8796, 0.6956], ["O", 0.1634, 0.2801, 0.6577], ["O", 0.7239, 0.8697, 0.8577], ["O", 0.0605, 0.6749, 0.9102], ["O", 0.9881, 0.4293, 0.8691], ["Al", 0.5169, 0.6993, 0.9452], ["O", 0.5119, 0.0532, 0.9576], ["O", 0.9728, 0.9986, 0.9591], ["O", 0.4569, 0.6202, 0.8255], ["O", 0.8459, 0.2303, 0.6586], ["Al", 0.7476, 0.1934, 0.8333], ["O", 0.6368, 0.3683, 0.7789], ["O", 0.6332, 0.8158, 0.6593], ["O", 0.185, 0.2086, 0.7088], ["O", 0.6871, 0.3498, 0.961], ["Al", 0.5325, 0.4495, 0.7734], ["Al", 0.5006, 0.9316, 0.796], ["O", 0.1429, 0.9472, 0.6952], ["O", 0.7397, 0.2638, 0.9073], ["O", 0.1365, 0.0668, 0.7639], ["O", 0.0013, 0.9751, 0.6569], ["O", 0.7787, 0.7603, 0.8036], ["O", 0.1833, 0.825, 0.9595], ["O", 0.0862, 0.4041, 0.7064], ["O", 0.9378, 0.8272, 0.8589], ["O", 0.3296, 0.8002, 0.8096], ["Al", 0.3891, 0.8992, 0.7307], ["O", 0.3606, 0.0503, 0.799], ["O", 0.3423, 0.6557, 0.6565], ["O", 0.8125, 0.531, 0.8751], ["O", 0.9678, 0.6955, 0.7093], ["O", 0.0515, 0.5311, 0.658], ["Tm", 0.9471, 0.0419, 0.8715], ["Al", 0.3399, 0.9756, 0.9404], ["Al", 0.8837, 0.2692, 0.8886], ["Al", 0.1546, 0.1285, 0.9413], ["O", 0.8527, 0.1629, 0.8568], ["O", 0.3847, 0.3812, 0.7498], ["Al", 0.7128, 0.0519, 0.7463], ["Tm", 0.6529, 0.1828, 0.6863], ["Al", 0.474, 0.4775, 0.8422], ["O", 0.371, 0.5019, 0.6993], ["O", 0.8313, 0.6674, 0.6587], ["O", 0.4564, 0.3941, 0.8082], ["Al", 0.4377, 0.5816, 0.7352], ["O", 0.3542, 0.047, 0.9041], ["O", 0.7872, 0.9813, 0.9087], ["O", 0.6693, 0.8465, 0.9609], ["O", 0.2578, 0.2783, 0.9175], ["O", 0.5, 0.0358, 0.6546], ["O", 0.7044, 0.0331, 0.7077], ["Al", 0.3381, 0.9976, 0.6726], ["O", 0.3109, 0.6951, 0.863], ["O", 0.3636, 0.6833, 0.9611], ["Al", 0.6553, 0.358, 0.8834], ["Al", 0.9384, 0.8185, 0.6831], ["O", 0.2431, 0.904, 0.8599], ["Al", 0.4827, 0.6473, 0.6756], ["Al", 0.2083, 0.3645, 0.6921], ["O", 0.8229, 0.6371, 0.9629], ["Al", 0.9907, 0.5875, 0.8777], ["O", 0.9752, 0.0316, 0.8153], ["Al", 0.6758, 0.5349, 0.9385], ["Al", 0.1528, 0.1051, 0.6762], ["Al", 0.0128, 0.4691, 0.8305], ["Al", 0.8163, 0.0016, 0.9461], ["O", 0.0689, 0.5221, 0.96], ["O", 0.4344, 0.0416, 0.7068], ["O", 0.684, 0.5094, 0.7117], ["O", 0.6158, 0.0985, 0.8087], ["O", 0.3467, 0.4559, 0.8704], ["Al", 0.3285, 0.2945, 0.8827], ["O", 0.0823, 0.9869, 0.9115], ["O", 0.5425, 0.9626, 0.8753], ["Al", 0.1509, 0.3568, 0.927], ["O", 0.5873, 0.6273, 0.7606], ["Tm", 0.1011, 0.4589, 0.7587], ["Tm", 0.5091, 0.2339, 0.819], ["Al", 0.7882, 0.3556, 0.7752], ["Al", 0.8433, 0.5246, 0.7222], ["Al", 0.315, 0.644, 0.825], ["O", 0.3322, 0.8218, 0.9195], ["O", 0.2254, 0.5309, 0.9159], ["O", 0.5164, 0.7175, 0.906], ["Al", 0.6387, 0.7512, 0.8293], ["O", 0.191, 0.1415, 0.8649], ["O", 0.3049, 0.5977, 0.7519], ["Al", 0.957, 0.3788, 0.6808], ["O", 0.081, 0.2566, 0.7641], ["O", 0.2188, 0.8311, 0.654], ["O", 0.7769, 0.6949, 0.9131], ["O", 0.3056, 0.1282, 0.6569], ["O", 0.6667, 0.2698, 0.852], ["Al", 0.2092, 0.6814, 0.671], ["Al", 0.1977, 0.6631, 0.9379], ["O", 0.5882, 0.4083, 0.9123], ["O", 0.2354, 0.8808, 0.7505], ["Al", 0.3514, 0.6007, 0.8882]]}, "structure_after_r2scan": {"lattice_angstrom": [[9.567, 5.524, 0.0], [-9.567, 5.524, 0.0], [0.0, 0.0, 45.434]], "sites_fractional": [["Ga", 0.0058, 0.5034, 0.6166], ["Ga", 0.1737, 0.8351, 0.6145], ["Ga", 0.9986, 0.9969, 0.617], ["Ga", 0.1684, 0.3269, 0.6181], ["Ga", 0.3383, 0.6666, 0.615], ["Ga", 0.3326, 0.1647, 0.6168], ["Ga", 0.5053, 0.5023, 0.6168], ["Ga", 0.6663, 0.8342, 0.6194], ["Ga", 0.5035, 0.0046, 0.616], ["Ga", 0.6652, 0.3333, 0.6183], ["Ga", 0.8357, 0.6685, 0.6177], ["Ga", 0.8371, 0.1759, 0.6198], ["N", 0.171, 0.6664, 0.602], ["N", 0.3365, 0.0028, 0.6015], ["N", 0.1654, 0.1622, 0.6027], ["N", 0.3348, 0.4963, 0.6038], ["N", 0.5029, 0.8359, 0.6032], ["N", 0.4984, 0.3329, 0.6034], ["N", 0.6711, 0.6714, 0.6031], ["N", 0.8325, 0.0038, 0.6055], ["N", 0.6719, 0.1718, 0.6032], ["N", 0.8362, 0.5008, 0.6043], ["N", 0.0028, 0.8316, 0.6033], ["N", 0.0061, 0.3359, 0.6041], ["Ga", 0.167, 0.6663, 0.5595], ["Ga", 0.3341, 0.001, 0.5595], ["Ga", 0.1667, 0.1661, 0.5602], ["Ga", 0.3332, 0.4985, 0.5605], ["Ga", 0.5011, 0.8343, 0.5603], ["Ga", 0.4997, 0.333, 0.5605], ["Ga", 0.6675, 0.6679, 0.5605], ["Ga", 0.8325, 0.0008, 0.5615], ["Ga", 0.668, 0.1679, 0.5606], ["Ga", 0.8334, 0.5, 0.5609], ["Ga", 0.9999, 0.8329, 0.5603], ["Ga", 0.0007, 0.3331, 0.5609], ["N", 0.0, 0.5, 0.5463], ["N", 0.1667, 0.8333, 0.5463], ["N", 0.0, 0.0, 0.5463], ["N", 0.1667, 0.3333, 0.5463], ["N", 0.3333, 0.6667, 0.5463], ["N", 0.3333, 0.1667, 0.5463], ["N", 0.5, 0.5, 0.5463], ["N", 0.6667, 0.8333, 0.5463], ["N", 0.5, 0.0, 0.5463], ["N", 0.6667, 0.3333, 0.5463], ["N", 0.8333, 0.6667, 0.5463], ["N", 0.8333, 0.1667, 0.5463], ["Ga", 0.0, 0.5, 0.5032], ["Ga", 0.1667, 0.8333, 0.5032], ["Ga", 0.0, 0.0, 0.5032], ["Ga", 0.1667, 0.3333, 0.5032], ["Ga", 0.3333, 0.6667, 0.5032], ["Ga", 0.3333, 0.1667, 0.5032], ["Ga", 0.5, 0.5, 0.5032], ["Ga", 0.6667, 0.8333, 0.5032], ["Ga", 0.5, 0.0, 0.5032], ["Ga", 0.6667, 0.3333, 0.5032], ["Ga", 0.8333, 0.6667, 0.5032], ["Ga", 0.8333, 0.1667, 0.5032], ["N", 0.1667, 0.6667, 0.4891], ["N", 0.3333, 1.0, 0.4891], ["N", 0.1667, 0.1667, 0.4891], ["N", 0.3333, 0.5, 0.4891], ["N", 0.5, 0.8333, 0.4891], ["N", 0.5, 0.3333, 0.4891], ["N", 0.6667, 0.6667, 0.4891], ["N", 0.8333, 1.0, 0.4891], ["N", 0.6667, 0.1667, 0.4891], ["N", 0.8333, 0.5, 0.4891], ["N", 0.0, 0.8333, 0.4891], ["N", 1.0, 0.3333, 0.4891], ["Ga", 0.1667, 0.6667, 0.4461], ["Ga", 0.3333, 1.0, 0.4461], ["Ga", 0.1667, 0.1667, 0.4461], ["Ga", 0.3333, 0.5, 0.4461], ["Ga", 0.5, 0.8333, 0.4461], ["Ga", 0.5, 0.3333, 0.4461], ["Ga", 0.6667, 0.6667, 0.4461], ["Ga", 0.8333, 1.0, 0.4461], ["Ga", 0.6667, 0.1667, 0.4461], ["Ga", 0.8333, 0.5, 0.4461], ["Ga", 0.0, 0.8333, 0.4461], ["Ga", 1.0, 0.3333, 0.4461], ["N", 0.0, 0.5, 0.432], ["N", 0.1667, 0.8333, 0.432], ["N", 0.0, 0.0, 0.432], ["N", 0.1667, 0.3333, 0.432], ["N", 0.3333, 0.6667, 0.432], ["N", 0.3333, 0.1667, 0.432], ["N", 0.5, 0.5, 0.432], ["N", 0.6667, 0.8333, 0.432], ["N", 0.5, 0.0, 0.432], ["N", 0.6667, 0.3333, 0.432], ["N", 0.8333, 0.6667, 0.432], ["N", 0.8333, 0.1667, 0.432], ["Ga", 0.0, 0.5, 0.3889], ["Ga", 0.1667, 0.8333, 0.3889], ["Ga", 0.0, 0.0, 0.3889], ["Ga", 0.1667, 0.3333, 0.3889], ["Ga", 0.3333, 0.6667, 0.3889], ["Ga", 0.3333, 0.1667, 0.3889], ["Ga", 0.5, 0.5, 0.3889], ["Ga", 0.6667, 0.8333, 0.3889], ["Ga", 0.5, 0.0, 0.3889], ["Ga", 0.6667, 0.3333, 0.3889], ["Ga", 0.8333, 0.6667, 0.3889], ["Ga", 0.8333, 0.1667, 0.3889], ["N", 0.1667, 0.6667, 0.3748], ["N", 0.3333, 1.0, 0.3748], ["N", 0.1667, 0.1667, 0.3748], ["N", 0.3333, 0.5, 0.3748], ["N", 0.5, 0.8333, 0.3748], ["N", 0.5, 0.3333, 0.3748], ["N", 0.6667, 0.6667, 0.3748], ["N", 0.8333, 1.0, 0.3748], ["N", 0.6667, 0.1667, 0.3748], ["N", 0.8333, 0.5, 0.3748], ["N", 0.0, 0.8333, 0.3748], ["N", 1.0, 0.3333, 0.3748], ["H", 0.3333, 1.0, 0.3523], ["H", 0.1667, 0.1667, 0.3523], ["H", 0.3333, 0.5, 0.3523], ["H", 0.5, 0.8333, 0.3523], ["H", 0.6667, 0.6667, 0.3523], ["H", 0.6667, 0.1667, 0.3523], ["H", 0.8333, 0.5, 0.3523], ["H", 0.0, 0.8333, 0.3523], ["H", 1.0, 0.3333, 0.3523], ["Ga", 0.0034, 0.5025, 0.9978], ["Ga", 0.1668, 0.8314, 0.0006], ["Ga", 0.9946, 0.9988, 0.0011], ["Ga", 0.1593, 0.3271, 0.9999], ["Ga", 0.3296, 0.6664, 0.0012], ["Ga", 0.3266, 0.1592, 0.9988], ["Ga", 0.4983, 0.503, 0.9984], ["Ga", 0.6634, 0.833, 0.0025], ["Ga", 0.501, 0.0045, 0.9991], ["Ga", 0.6682, 0.3368, 0.0009], ["Ga", 0.8274, 0.6592, 0.0022], ["Ga", 0.8289, 0.169, 0.0009], ["N", 0.1663, 0.6677, 0.0153], ["N", 0.3334, 0.9987, 0.0142], ["N", 0.1634, 0.1624, 0.0145], ["N", 0.3291, 0.4961, 0.0131], ["N", 0.4984, 0.8368, 0.0144], ["N", 0.4941, 0.3328, 0.012], ["N", 0.663, 0.6658, 0.0151], ["N", 0.8303, 0.0014, 0.0146], ["N", 0.6635, 0.1669, 0.015], ["N", 0.837, 0.4989, 0.0152], ["N", 0.9974, 0.832, 0.0132], ["N", 0.9965, 0.3325, 0.0138], ["Ga", 0.1661, 0.6664, 0.0573], ["Ga", 0.3338, 0.9999, 0.0569], ["Ga", 0.1669, 0.1665, 0.0571], ["Ga", 0.3329, 0.4991, 0.0566], ["Ga", 0.4994, 0.8345, 0.0572], ["Ga", 0.4988, 0.3333, 0.0561], ["Ga", 0.6659, 0.6661, 0.0576], ["Ga", 0.8332, 0.0007, 0.0575], ["Ga", 0.666, 0.1664, 0.0574], ["Ga", 0.8348, 0.4994, 0.0573], ["Ga", 0.0001, 0.8332, 0.0569], ["Ga", 0.9996, 0.334, 0.0567], ["N", 0.0, 0.5, 0.0712], ["N", 0.1667, 0.8333, 0.0712], ["N", 0.0, 0.0, 0.0712], ["N", 0.1667, 0.3333, 0.0712], ["N", 0.3333, 0.6667, 0.0712], ["N", 0.3333, 0.1667, 0.0712], ["N", 0.5, 0.5, 0.0712], ["N", 0.6667, 0.8333, 0.0712], ["N", 0.5, 0.0, 0.0712], ["N", 0.6667, 0.3333, 0.0712], ["N", 0.8333, 0.6667, 0.0712], ["N", 0.8333, 0.1667, 0.0712], ["Ga", 0.0, 0.5, 0.1143], ["Ga", 0.1667, 0.8333, 0.1143], ["Ga", 0.0, 0.0, 0.1143], ["Ga", 0.1667, 0.3333, 0.1143], ["Ga", 0.3333, 0.6667, 0.1143], ["Ga", 0.3333, 0.1667, 0.1143], ["Ga", 0.5, 0.5, 0.1143], ["Ga", 0.6667, 0.8333, 0.1143], ["Ga", 0.5, 0.0, 0.1143], ["Ga", 0.6667, 0.3333, 0.1143], ["Ga", 0.8333, 0.6667, 0.1143], ["Ga", 0.8333, 0.1667, 0.1143], ["N", 0.1667, 0.6667, 0.1284], ["N", 0.3333, 1.0, 0.1284], ["N", 0.1667, 0.1667, 0.1284], ["N", 0.3333, 0.5, 0.1284], ["N", 0.5, 0.8333, 0.1284], ["N", 0.5, 0.3333, 0.1284], ["N", 0.6667, 0.6667, 0.1284], ["N", 0.8333, 1.0, 0.1284], ["N", 0.6667, 0.1667, 0.1284], ["N", 0.8333, 0.5, 0.1284], ["N", 0.0, 0.8333, 0.1284], ["N", 1.0, 0.3333, 0.1284], ["Ga", 0.1667, 0.6667, 0.1715], ["Ga", 0.3333, 1.0, 0.1715], ["Ga", 0.1667, 0.1667, 0.1715], ["Ga", 0.3333, 0.5, 0.1715], ["Ga", 0.5, 0.8333, 0.1715], ["Ga", 0.5, 0.3333, 0.1715], ["Ga", 0.6667, 0.6667, 0.1715], ["Ga", 0.8333, 1.0, 0.1715], ["Ga", 0.6667, 0.1667, 0.1715], ["Ga", 0.8333, 0.5, 0.1715], ["Ga", 0.0, 0.8333, 0.1715], ["Ga", 1.0, 0.3333, 0.1715], ["N", 0.0, 0.5, 0.1856], ["N", 0.1667, 0.8333, 0.1856], ["N", 0.0, 0.0, 0.1856], ["N", 0.1667, 0.3333, 0.1856], ["N", 0.3333, 0.6667, 0.1856], ["N", 0.3333, 0.1667, 0.1856], ["N", 0.5, 0.5, 0.1856], ["N", 0.6667, 0.8333, 0.1856], ["N", 0.5, 0.0, 0.1856], ["N", 0.6667, 0.3333, 0.1856], ["N", 0.8333, 0.6667, 0.1856], ["N", 0.8333, 0.1667, 0.1856], ["Ga", 0.0, 0.5, 0.2287], ["Ga", 0.1667, 0.8333, 0.2287], ["Ga", 0.0, 0.0, 0.2287], ["Ga", 0.1667, 0.3333, 0.2287], ["Ga", 0.3333, 0.6667, 0.2287], ["Ga", 0.3333, 0.1667, 0.2287], ["Ga", 0.5, 0.5, 0.2287], ["Ga", 0.6667, 0.8333, 0.2287], ["Ga", 0.5, 0.0, 0.2287], ["Ga", 0.6667, 0.3333, 0.2287], ["Ga", 0.8333, 0.6667, 0.2287], ["Ga", 0.8333, 0.1667, 0.2287], ["N", 0.1667, 0.6667, 0.2427], ["N", 0.3333, 1.0, 0.2427], ["N", 0.1667, 0.1667, 0.2427], ["N", 0.3333, 0.5, 0.2427], ["N", 0.5, 0.8333, 0.2427], ["N", 0.5, 0.3333, 0.2427], ["N", 0.6667, 0.6667, 0.2427], ["N", 0.8333, 1.0, 0.2427], ["N", 0.6667, 0.1667, 0.2427], ["N", 0.8333, 0.5, 0.2427], ["N", 0.0, 0.8333, 0.2427], ["N", 1.0, 0.3333, 0.2427], ["H", 0.3333, 1.0, 0.2652], ["H", 0.1667, 0.1667, 0.2652], ["H", 0.3333, 0.5, 0.2652], ["H", 0.5, 0.8333, 0.2652], ["H", 0.6667, 0.6667, 0.2652], ["H", 0.6667, 0.1667, 0.2652], ["H", 0.8333, 0.5, 0.2652], ["H", 0.0, 0.8333, 0.2652], ["H", 1.0, 0.3333, 0.2652], ["Al", 0.6816, 0.799, 0.7755], ["Al", 0.9772, 0.0814, 0.7793], ["Al", 0.1951, 0.0035, 0.8832], ["O", 0.149, 0.5013, 0.8095], ["O", 0.8012, 0.977, 0.7626], ["O", 0.2434, 0.7528, 0.7063], ["O", 0.9083, 0.5016, 0.7561], ["O", 0.6353, 0.6052, 0.8501], ["O", 0.5871, 0.8424, 0.8011], ["O", 0.2709, 0.0937, 0.9601], ["O", 0.7888, 0.1382, 0.9599], ["O", 0.5339, 0.5325, 0.6572], ["O", 0.748, 0.2171, 0.7518], ["Al", 0.1257, 0.8128, 0.7183], ["Al", 0.9327, 0.8566, 0.8203], ["Al", 0.2031, 0.9691, 0.7789], ["Al", 0.7744, 0.6734, 0.8743], ["O", 0.8581, 0.3396, 0.8085], ["O", 0.8281, 0.3874, 0.7008], ["O", 0.8358, 0.863, 0.7055], ["Al", 0.1716, 0.7989, 0.8278], ["O", 0.5123, 0.9346, 0.7564], ["Al", 0.2066, 0.2324, 0.7474], ["Tm", 0.9711, 0.7786, 0.9344], ["Al", 0.3558, 0.8783, 0.8833], ["O", 0.528, 0.5541, 0.9575], ["O", 0.4694, 0.3196, 0.8619], ["O", 0.5368, 0.736, 0.7109], ["Al", 0.6239, 0.8815, 0.8878], ["O", 0.0367, 0.6339, 0.8395], ["O", 0.0769, 0.85, 0.8042], ["O", 0.1276, 0.2699, 0.9612], ["O", 0.9937, 0.2325, 0.9062], ["O", 0.6465, 0.352, 0.6578], ["Al", 0.6721, 0.1979, 0.944], ["Al", 0.6686, 0.5085, 0.6738], ["Al", 0.6948, 0.8764, 0.696], ["O", 0.1608, 0.2782, 0.6577], ["O", 0.7143, 0.8624, 0.8585], ["O", 0.051, 0.6671, 0.9099], ["O", 0.976, 0.4219, 0.8685], ["Al", 0.5061, 0.6977, 0.9453], ["O", 0.5036, 0.0462, 0.9576], ["O", 0.9641, 0.9935, 0.9591], ["O", 0.445, 0.6143, 0.8265], ["O", 0.8407, 0.2285, 0.659], ["Al", 0.7389, 0.1898, 0.8328], ["O", 0.6268, 0.3698, 0.7803], ["O", 0.6295, 0.8122, 0.6595], ["O", 0.1779, 0.2045, 0.7092], ["O", 0.6834, 0.3409, 0.9617], ["Al", 0.519, 0.4467, 0.7745], ["Al", 0.4831, 0.93, 0.7963], ["O", 0.1348, 0.9425, 0.6951], ["O", 0.7293, 0.257, 0.9072], ["O", 0.1287, 0.0652, 0.765], ["O", 0.9962, 0.9742, 0.6571], ["O", 0.7675, 0.7604, 0.8036], ["O", 0.1743, 0.8222, 0.9594], ["O", 0.0803, 0.3998, 0.7065], ["O", 0.9294, 0.8233, 0.8585], ["O", 0.3149, 0.7927, 0.8103], ["Al", 0.3773, 0.8879, 0.731], ["O", 0.3582, 0.0403, 0.7973], ["O", 0.3396, 0.6536, 0.6565], ["O", 0.8027, 0.5277, 0.8757], ["O", 0.958, 0.6933, 0.7096], ["O", 0.0492, 0.5293, 0.6578], ["Tm", 0.9381, 0.0378, 0.8711], ["Al", 0.3316, 0.9714, 0.9401], ["Al", 0.8722, 0.2624, 0.8883], ["Al", 0.1453, 0.1221, 0.9413], ["O", 0.8402, 0.1556, 0.8566], ["O", 0.373, 0.3788, 0.7505], ["Al", 0.6973, 0.0474, 0.7465], ["Tm", 0.6485, 0.1824, 0.6883], ["Al", 0.4637, 0.4722, 0.8425], ["O", 0.365, 0.4982, 0.6996], ["O", 0.8268, 0.6667, 0.6589], ["O", 0.4386, 0.3844, 0.8088], ["Al", 0.4297, 0.5789, 0.7353], ["O", 0.3437, 0.0425, 0.9041], ["O", 0.7762, 0.9787, 0.9088], ["O", 0.66, 0.8428, 0.961], ["O", 0.247, 0.2706, 0.9175], ["O", 0.5003, 0.0393, 0.6549], ["O", 0.6957, 0.0277, 0.708], ["Al", 0.3368, 0.9957, 0.6725], ["O", 0.2977, 0.6874, 0.8637], ["O", 0.3535, 0.6812, 0.9614], ["Al", 0.6463, 0.3544, 0.8836], ["Al", 0.9319, 0.8179, 0.6835], ["O", 0.2305, 0.8955, 0.8601], ["Al", 0.4782, 0.6433, 0.6759], ["Al", 0.2028, 0.3607, 0.6923], ["O", 0.8106, 0.633, 0.9626], ["Al", 0.9795, 0.5799, 0.8774], ["O", 0.9657, 0.0291, 0.8159], ["Al", 0.6658, 0.5397, 0.9372], ["Al", 0.1482, 0.1016, 0.6766], ["Al", 0.0011, 0.4618, 0.8299], ["Al", 0.8075, 0.9962, 0.946], ["O", 0.0581, 0.521, 0.9601], ["O", 0.4255, 0.0314, 0.7071], ["O", 0.6763, 0.5064, 0.7117], ["O", 0.6074, 0.0959, 0.8084], ["O", 0.3382, 0.4495, 0.8711], ["Al", 0.3201, 0.2874, 0.8829], ["O", 0.0724, 0.9811, 0.9115], ["O", 0.5293, 0.9543, 0.875], ["Al", 0.1404, 0.3491, 0.9266], ["O", 0.5746, 0.6247, 0.7616], ["Tm", 0.0948, 0.46, 0.759], ["Tm", 0.4984, 0.228, 0.8194], ["Al", 0.7737, 0.3514, 0.7747], ["Al", 0.8357, 0.5229, 0.7223], ["Al", 0.304, 0.6388, 0.8254], ["O", 0.3207, 0.8165, 0.9195], ["O", 0.2162, 0.5243, 0.9164], ["O", 0.5056, 0.7133, 0.9061], ["Al", 0.6265, 0.7467, 0.8297], ["O", 0.1834, 0.1358, 0.8649], ["O", 0.2978, 0.5992, 0.7514], ["Al", 0.9533, 0.3777, 0.6807], ["O", 0.0693, 0.2532, 0.7641], ["O", 0.2194, 0.8299, 0.6539], ["O", 0.7675, 0.6945, 0.9125], ["O", 0.3008, 0.1244, 0.6572], ["O", 0.662, 0.2698, 0.8516], ["Al", 0.2061, 0.6786, 0.6708], ["Al", 0.1877, 0.6575, 0.9377], ["O", 0.58, 0.404, 0.913], ["O", 0.2236, 0.8733, 0.7503], ["Al", 0.3412, 0.5938, 0.8885]]}, "definitions": "The barrier for holes is the channel's valence edge less the insulator's, and that for electrons is the insulator's conduction edge less the channel's. By our own rule, the glass's valence edge passes over one filled level for every 20 anions, which in oxides usually puts it 0.2 to 0.7 eV under the highest, and with nitrogen can put it further. Its conduction edge passes over up to as many empty levels that are spread over fewer than ten atoms.", "run_times": ["r²SCAN and HSE06 on the channel's crystal in our DFT code (4 atoms): 11 s on 16 vCPUs (Intel Xeon).", "melt, quench and vibrations of the glass with PET-MAD, 6 runs (120 atoms): 2,430 to 3,063 s each on 4 vCPUs (AMD EPYC).", "r²SCAN relaxation of the glass in our DFT code, 6 runs (120 atoms): 122 to 1,299 s each on 16 vCPUs (AMD EPYC, Intel Xeon).", "levels of the glass in our DFT code, once with HSE06 and twice with dielectric-dependent PBE0, 6 runs (120 atoms): 154 to 300 s each on 16 vCPUs (AMD EPYC, Intel Xeon).", "melt and quench of the insulator on the channel with PET-MAD, 10 runs (302 atoms): 809 to 3,175 s each on 16 vCPUs (AMD EPYC, Intel Xeon).", "r²SCAN relaxation of the stack in our DFT code, 10 runs (392 atoms): 352 to 1,225 s each on 16 vCPUs (AMD EPYC, Intel Xeon)."]}